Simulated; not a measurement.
{"formula": "Mg3Zn13", "space_group": "Amm2", "property": "electric field gradients and quadrupole couplings", "method": {"name": "r²SCAN", "program": "dft", "known_error": "In our tests on 74 crystals, 83 quadrupole couplings of various elements lay typically 10% from the measured ones, and within 25% four times in five, though small ones can be far off."}, "caution": "Some of these results are doubtful; see the notes after them.", "structure": {"cell": {"a": 7.851, "b": 7.896, "c": 7.958}, "sites": [["Mg", "2a", 0, 0, 0], ["Mg", "4c", 0.2566, 0, 0.2698], ["Zn", "2a", 0, 0, 0.5192], ["Zn", "2b", 0.5, 0, 0.0101], ["Zn", "2b", 0.5, 0, 0.5215], ["Zn", "4c", 0.2562, 0, 0.7575], ["Zn", "4d", 0, 0.2498, 0.7561], ["Zn", "4e", 0.5, 0.2433, 0.7658], ["Zn", "8f", 0.2579, 0.2509, 0.5155]], "relaxed_in": "r²SCAN", "starting_structure": "a calculated one from the Alexandria database"}, "values": {"sites": null}, "ground_state": {"method": "r²SCAN", "program": "dft", "energy_above_hull_meV_per_atom": 113, "magnetic_order": "none"}, "notes_on_the_results": {"notes": ["The gradients are for atoms at rest. Vzz is the tensor's principal value of largest size, in 10²¹ V/m², and η its asymmetry. C_Q is the size of eQVzz/h, for ⁶⁷Zn, which has spin 5/2 and Q = +122 mb (Stone, IAEA, INDC(NDS)-0833, 2021). A site's number counts its element's sites in the structure's order. None is given as a value, since a gradient at Zn didn't settle.", "At Zn1, Vzz = ±0.42 and η = 0.97, so ⁶⁷Zn has C_Q = 1.24 MHz and its highest NQR line at 0.330 MHz. A coarser mesh of k-points changes it by 21%.", "At Zn2, Vzz = ±0.41 and η = 0.99, so ⁶⁷Zn has C_Q = 1.22 MHz and its highest NQR line at 0.323 MHz. A coarser mesh of k-points changes it by 18%.", "At Zn3, Vzz = −0.30 along a and η = 0.83, so ⁶⁷Zn has C_Q = 0.885 MHz and its highest NQR line at 0.241 MHz. A coarser mesh of k-points changes it by 21%.", "At Zn4, Vzz = −0.94 at 25° to its shortest bond (to Zn) and η = 0.26, so ⁶⁷Zn has C_Q = 2.77 MHz and its highest NQR line at 0.821 MHz. A coarser mesh of k-points changes it by 7%.", "At Zn5, Vzz = −0.67 towards a neighbouring Mg and η = 0.76, so ⁶⁷Zn has C_Q = 1.97 MHz and its highest NQR line at 0.542 MHz. A coarser mesh of k-points changes it by 17%.", "The gradient at Zn6 didn't settle, since its Vzz of about −0.22 changes by 0.13 on a coarser mesh of k-points.", "At Zn7, Vzz = −0.77 at 81° to its shortest bond (to Zn) and η = 0.12, so ⁶⁷Zn has C_Q = 2.26 MHz and its highest NQR line at 0.677 MHz. A coarser mesh of k-points changes it by 14%.", "Vzz at other sites: Mg1 −0.14, Mg2 +0.25. Vzz at Mg1 is unsure, since it changes much with the k-points.", "At another element's site that isn't called unsure, a coarser mesh of k-points may change the gradient by up to a quarter, or by 0.04 × 10²¹ V/m² where it is small."]}, "run_times": {"this_property": ["r²SCAN single point with electric field gradients, 2 runs (16 atoms): 41 s (392 k-points) and 71 s (768 k-points) on 16 vCPUs (Intel Xeon)."]}}